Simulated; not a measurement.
{"material": "amorphous SiO₂/largely crystalline HfO₂ with an oxide layer of 75% Al and 25% Ga", "family": "dipole layers between amorphous silica and largely crystalline hafnia", "design": {"dopant": "Ga", "codopant": "Al", "share": 75}, "added_cations_1e14_per_cm2": {"Al": 5.44, "Ga": 1.81}, "method": "Learned potentials made this structure. NEP89 quenched the two films, and PET-MAD relaxed them, and then, with every mass set to 25 u, melted the middle of the stack at 5000 K, held it at 3200 K for 4.5 ps, cooled it to 1400 K in 9 ps and then to 100 K, and relaxed it. r²SCAN at 500 eV (PAW, Γ point, dipole correction) then relaxed it for up to 12 steps, towards 0.12 eV/Å. Atoms tagged 0 stayed where the potentials put them, and those tagged 2 moved as one body. The undoped stacks' and crystalline oxides' values were calculated beforehand in the DFT code, with the same PAW files. A threshold shift is the vacuum step of a blank, which is the same stack with a layer of HfO₂, less this stack's.", "check_against_measurements": "This method missed its check: for six elements, differences between mean shifts were 0.32 V off, where 0.25 was allowed and predicting no change gives 0.44. That supports a large change's direction, and not its size. The other quantities are unchecked. Measured with Al alone, in other stacks: +40 mV for each 10¹⁴/cm² (Suarez-Segovia et al., IEEE Electron Device Letters), and +0.12 V for 0.56 nm of its oxide (Zheng et al., IEEE Transactions on Electron Devices, 2022). No measured shift was compared for Ga.", "limits": "There is no silicon channel, gate metal or fixed charge, and the layer was put at the interface by hand. The potentials have no explicit long-range electrostatics. PET-MAD's energies favour large dipoles more than r²SCAN's do, so it probably exaggerates differences between layers. The slab's free faces can set its gap. The melt's height is fixed by an assumed volume for each oxide, which the added thickness mostly repeats.", "note": "This is one small glass. Its step scatters from glass to glass by 0.6 to 1.2 V, depending on the layer, so only the mean of many is a prediction. A state's shares are as the DFT code divides it among the atoms, and another division would give other shares.", "zero_of_the_shifts": "The blank only adds HfO₂ to HfO₂, which should shift nothing, yet its vacuum step lies 0.26 ± 0.05 V from that of the stack with no layer, for an unknown cause. So the zero of these shifts is unsure by about that much, and those from the blank were mostly more negative than the measured ones.", "threshold_shift_of_all_cells_V": {"mean": 0.193, "standard_error": 0.076, "cells": 128, "mean_from_the_stack_with_no_layer": 0.458}, "r2SCAN": {"vacuum_step_hafnia_less_silica_eV": -0.747, "slab_gap_eV": 4.236, "highest_filled_state_shares": {"O": 0.94, "Si": 0.0, "Hf": 0.02, "Al": 0.02, "Ga": 0.02}, "lowest_empty_state_shares": {"O": 0.45, "Si": 0.0, "Hf": 0.53, "Al": 0.01, "Ga": 0.01}, "threshold_shift_V": 0.293, "largest_force_left_eV_per_angstrom": 0.087, "dopants": {"Al": {"effective_coordination_number": 4.18, "oxygen_bond_angstrom": 1.801, "share_of_its_oxygens_on_Si": 0.1, "share_of_its_oxygens_on_Hf": 0.8}, "Ga": {"effective_coordination_number": 3.68, "oxygen_bond_angstrom": 1.855, "share_of_its_oxygens_on_Si": 0.12, "share_of_its_oxygens_on_Hf": 0.75}}, "Si_O_Si_bridges": 45, "oxygens_on_one_Si": 6, "O_O_bonds": 0}, "structure_from_the_learned_potentials": {"cell_angstrom": [10.5, 10.5, 29.0], "elements": "O O Si Si Si O O O Si O O Si O O Si O Si O Si Si O O O O O Si O Si O O O O Si O Si Si O O Si O O O O Si O O O O O O Si O O Si O O O O O O Si O Si O Si Si O O O Si Si O O O O O O O Hf O O Hf O Hf O Hf Hf O Hf O Hf Hf O O Hf O O O Hf O O O O O O Hf O O Hf O O Hf O O Hf O Hf O Hf O Hf Hf Hf O Hf O Hf O O O Hf O O O O O O O O O Hf O O Hf O O O O O Al Al Al O O Al Ga Al O O Ga O Al O O", "tags": "11100011100110011011101000011110000000100010011110101111001111101011100022111121112122111221121122212221122111211111211112212211121212112211111211111111111111111111", "positions_angstrom": [[4.46, 9.556, 10.882], [9.544, 0.458, 10.929], [0.658, 6.155, 11.304], [5.177, 0.056, 7.043], [10.236, 8.836, 7.429], [8.065, 0.122, 8.742], [2.592, 3.649, 12.205], [1.66, 0.337, 10.793], [6.115, 1.032, 12.856], [1.141, 4.42, 7.822], [4.697, 5.555, 5.862], [1.18, 3.345, 11.477], [0.404, 2.189, 12.298], [2.021, 5.082, 5.458], [1.091, 3.98, 6.256], [1.599, 6.421, 12.58], [4.328, 9.219, 12.465], [6.965, 6.523, 7.006], [8.987, 9.919, 9.848], [4.845, 4.857, 9.662], [1.292, 6.332, 9.788], [5.476, 10.496, 8.606], [8.098, 6.666, 9.423], [4.266, 1.364, 6.644], [8.49, 2.088, 7.013], [3.159, 6.142, 5.988], [2.283, 10.496, 5.672], [5.091, 0.368, 10.144], [0.192, 4.598, 11.369], [1.506, 2.756, 10.001], [5.044, 6.304, 10.405], [9.384, 10.019, 6.633], [2.674, 8.983, 6.186], [4.204, 9.258, 6.764], [2.622, 1.268, 6.656], [8.585, 3.684, 6.669], [8.774, 4.814, 7.85], [2.877, 6.382, 7.575], [2.334, 1.393, 9.759], [6.706, 0.15, 6.437], [2.934, 7.616, 5.304], [1.292, 8.655, 7.018], [0.534, 10.259, 13.093], [8.154, 0.487, 7.164], [1.854, 2.555, 6.078], [8.088, 8.885, 10.7], [3.262, 4.65, 9.429], [5.162, 10.319, 13.328], [5.605, 3.79, 10.656], [9.471, 7.399, 7.236], [5.914, 3.822, 12.246], [7.084, 4.106, 6.079], [7.179, 6.715, 11.877], [0.385, 0.657, 11.776], [6.253, 0.902, 11.206], [4.898, 7.744, 12.709], [10.009, 3.853, 5.823], [5.543, 4.683, 8.226], [2.86, 9.234, 13.073], [9.798, 7.038, 11.45], [8.306, 7.299, 10.882], [9.603, 3.814, 15.153], [1.905, 10.191, 13.957], [2.164, 1.002, 8.216], [5.568, 6.534, 11.93], [2.068, 5.464, 8.639], [0.261, 6.697, 15.058], [3.918, 1.498, 10.088], [7.324, 1.181, 13.875], [8.352, 6.4, 7.868], [6.032, 5.204, 6.752], [10.206, 9.215, 9.009], [9.343, 3.259, 22.051], [1.837, 10.119, 21.432], [9.109, 3.231, 17.892], [1.86, 4.24, 14.823], [6.753, 6.614, 18.28], [9.835, 8.436, 16.593], [3.279, 8.52, 21.881], [6.92, 4.22, 16.333], [7.761, 4.411, 20.16], [7.77, 4.828, 18.184], [9.921, 8.603, 23.696], [5.952, 3.728, 20.823], [1.867, 1.524, 23.357], [3.048, 1.483, 21.694], [8.173, 8.23, 17.993], [4.961, 5.636, 20.769], [3.179, 2.982, 13.95], [4.096, 3.301, 21.847], [8.654, 1.34, 21.847], [0.48, 10.353, 19.788], [4.246, 3.636, 15.575], [6.778, 4.676, 22.592], [5.865, 10.368, 20.807], [1.169, 2.972, 17.313], [9.734, 6.953, 21.81], [7.18, 7.666, 23.622], [5.905, 6.54, 22.671], [1.541, 0.07, 18.008], [9.848, 10.094, 21.556], [1.472, 3.475, 21.558], [1.948, 8.571, 23.511], [6.668, 1.95, 21.422], [1.658, 9.51, 15.36], [0.594, 6.846, 23.271], [1.691, 6.735, 21.572], [6.446, 8.912, 19.276], [5.126, 7.2, 19.344], [2.43, 4.904, 19.878], [1.86, 4.95, 23.58], [5.386, 2.818, 17.011], [7.279, 9.403, 16.672], [6.814, 1.387, 16.77], [8.457, 1.27, 18.195], [3.208, 7.873, 19.939], [8.687, 5.163, 21.812], [2.986, 6.34, 15.419], [0.891, 3.66, 19.48], [4.583, 8.548, 17.513], [1.493, 6.77, 19.469], [2.991, 5.096, 21.872], [0.479, 3.308, 23.252], [4.235, 0.973, 16.977], [8.35, 8.462, 22.217], [9.863, 1.343, 23.539], [5.654, 10.264, 17.704], [10.267, 5.11, 20.104], [9.662, 1.592, 19.957], [7.347, 10.256, 22.215], [7.944, 4.599, 14.628], [9.884, 5.134, 23.592], [6.03, 3.64, 18.727], [5.364, 8.311, 21.434], [7.417, 6.896, 21.215], [0.361, 8.363, 19.66], [3.909, 6.686, 22.932], [4.275, 10.444, 22.119], [3.851, 6.015, 17.928], [6.83, 0.792, 19.184], [2.715, 4.477, 16.854], [1.979, 1.69, 19.871], [3.555, 3.059, 18.056], [0.655, 10.193, 23.145], [5.198, 5.188, 12.809], [1.62, 7.81, 17.445], [7.398, 3.857, 12.821], [8.78, 9.277, 14.216], [5.184, 2.49, 12.977], [3.018, 1.275, 18.362], [0.904, 9.373, 16.876], [1.682, 5.981, 14.266], [2.53, 1.186, 14.146], [9.45, 1.104, 16.298], [0.182, 6.71, 16.846], [3.38, 7.44, 16.78], [10.138, 2.804, 16.434], [4.295, 0.474, 19.511], [1.082, 5.45, 17.769], [8.174, 0.153, 15.174], [9.118, 6.357, 17.661], [9.296, 7.795, 14.844], [8.139, 6.501, 14.735], [9.189, 9.928, 18.666]]}, "structure_after_r2SCAN": {"cell_angstrom": [10.5, 10.5, 29.0], "elements": "O O Si Si Si O O O Si O O Si O O Si O Si O Si Si O O O O O Si O Si O O O O Si O Si Si O O Si O O O O Si O O O O O O Si O O Si O O O O O O Si O Si O Si Si O O O Si Si O O O O O O O Hf O O Hf O Hf O Hf Hf O Hf O Hf Hf O O Hf O O O Hf O O O O O O Hf O O Hf O O Hf O O Hf O Hf O Hf O Hf Hf Hf O Hf O Hf O O O Hf O O O O O O O O O Hf O O Hf O O O O O Al Al Al O O Al Ga Al O O Ga O Al O O", "tags": "11100011100110011011101000011110000000100010011110101111001111101011100022111121112122111221121122212221122111211111211112212211121212112211111211111111111111111111", "positions_angstrom": [[4.488, 9.419, 10.816], [9.511, 0.514, 10.893], [0.644, 6.105, 11.264], [5.177, 0.056, 7.043], [10.236, 8.836, 7.429], [8.065, 0.122, 8.742], [2.594, 3.622, 12.147], [1.612, 0.279, 10.773], [6.064, 0.918, 12.805], [1.141, 4.42, 7.822], [4.697, 5.555, 5.862], [1.175, 3.312, 11.438], [0.451, 2.148, 12.309], [2.021, 5.082, 5.458], [1.091, 3.98, 6.256], [1.624, 6.298, 12.511], [4.298, 9.086, 12.395], [6.965, 6.523, 7.006], [8.987, 9.924, 9.845], [4.823, 4.81, 9.653], [1.266, 6.331, 9.756], [5.476, 10.496, 8.606], [8.102, 6.674, 9.417], [4.266, 1.364, 6.644], [8.49, 2.088, 7.013], [3.159, 6.142, 5.988], [2.283, 10.496, 5.672], [5.07, 0.282, 10.14], [0.165, 4.545, 11.299], [1.489, 2.703, 9.976], [5.062, 6.223, 10.427], [9.384, 10.019, 6.633], [2.674, 8.983, 6.186], [4.204, 9.258, 6.764], [2.622, 1.268, 6.656], [8.585, 3.684, 6.669], [8.774, 4.814, 7.85], [2.877, 6.382, 7.575], [2.314, 1.337, 9.767], [6.706, 0.15, 6.437], [2.934, 7.616, 5.304], [1.292, 8.655, 7.018], [0.437, 10.155, 13.026], [8.154, 0.487, 7.164], [1.854, 2.555, 6.078], [8.115, 8.88, 10.709], [3.239, 4.63, 9.42], [5.091, 10.213, 13.263], [5.517, 3.672, 10.598], [9.471, 7.399, 7.236], [5.882, 3.671, 12.168], [7.084, 4.106, 6.079], [7.203, 6.685, 11.866], [0.349, 0.625, 11.758], [6.246, 0.805, 11.171], [4.898, 7.635, 12.711], [10.009, 3.853, 5.823], [5.543, 4.683, 8.226], [2.788, 9.094, 12.888], [9.8, 6.999, 11.455], [8.318, 7.293, 10.88], [9.508, 3.508, 15.07], [1.83, 9.974, 13.842], [2.164, 1.002, 8.216], [5.608, 6.437, 11.945], [2.068, 5.464, 8.639], [0.124, 6.4, 14.846], [3.884, 1.396, 10.143], [7.282, 1.018, 13.815], [8.352, 6.4, 7.868], [6.032, 5.204, 6.752], [10.206, 9.215, 9.009], [9.099, 2.84, 21.85], [1.593, 9.7, 21.231], [9.026, 2.876, 17.791], [1.718, 3.961, 14.741], [6.593, 6.224, 18.151], [9.691, 8.097, 16.408], [3.036, 8.101, 21.68], [6.823, 3.829, 16.189], [7.541, 3.964, 19.99], [7.626, 4.467, 18.038], [9.678, 8.184, 23.495], [5.71, 3.313, 20.628], [1.624, 1.106, 23.156], [2.805, 1.064, 21.493], [8.015, 7.845, 17.839], [4.725, 5.214, 20.584], [3.057, 2.766, 13.857], [3.853, 2.882, 21.646], [8.41, 0.921, 21.646], [0.273, 9.922, 19.585], [4.121, 3.35, 15.461], [6.534, 4.256, 22.391], [5.635, 9.985, 20.623], [1.051, 2.561, 17.223], [9.49, 6.534, 21.609], [6.936, 7.247, 23.421], [5.661, 6.12, 22.47], [1.366, -0.332, 17.832], [9.604, 9.675, 21.355], [1.228, 3.056, 21.357], [1.705, 8.152, 23.31], [6.422, 1.54, 21.247], [1.578, 9.189, 15.189], [0.35, 6.427, 23.07], [1.447, 6.316, 21.371], [6.298, 8.541, 19.128], [4.961, 6.828, 19.214], [2.146, 4.45, 19.64], [1.616, 4.531, 23.379], [5.251, 2.431, 16.835], [7.118, 8.99, 16.503], [6.68, 0.972, 16.579], [8.284, 0.916, 18.03], [2.979, 7.438, 19.76], [8.444, 4.744, 21.611], [2.928, 6.036, 15.248], [0.537, 3.172, 19.33], [4.447, 8.147, 17.422], [1.251, 6.324, 19.262], [2.747, 4.677, 21.671], [0.236, 2.889, 23.051], [4.088, 0.578, 16.801], [8.106, 8.044, 22.016], [9.62, 0.924, 23.338], [5.502, 9.874, 17.532], [9.999, 4.735, 19.872], [9.525, 1.232, 19.785], [7.103, 9.837, 22.014], [7.86, 4.278, 14.517], [9.64, 4.714, 23.391], [5.878, 3.247, 18.532], [5.12, 7.892, 21.233], [7.16, 6.483, 21.003], [0.1, 7.936, 19.413], [3.666, 6.267, 22.731], [4.032, 10.025, 21.918], [3.675, 5.638, 17.799], [6.65, 0.424, 19.007], [2.577, 4.128, 16.804], [1.792, 1.281, 19.678], [3.452, 2.652, 17.899], [0.412, 9.774, 22.944], [5.29, 5.066, 12.795], [1.471, 7.434, 17.249], [7.39, 3.605, 12.662], [8.623, 8.985, 14.047], [5.127, 2.365, 12.922], [2.839, 0.904, 18.172], [0.779, 8.99, 16.672], [1.605, 5.716, 14.155], [2.473, 0.947, 14.086], [9.322, 0.773, 16.166], [0.001, 6.354, 16.627], [3.241, 7.078, 16.647], [10.038, 2.454, 16.311], [4.098, 0.079, 19.321], [0.873, 5.088, 17.51], [8.03, -0.157, 15.046], [8.943, 5.996, 17.447], [9.143, 7.493, 14.664], [8.005, 6.182, 14.626], [8.983, 9.586, 18.49]]}, "run_times": ["melt and quench of 2 cells with the learned potential PET-MAD, 64 runs (164 atoms): 2,020 to 6,448 s each on 4 vCPUs (AMD EPYC, Intel Xeon).", "r²SCAN relaxation, 128 runs (164 atoms): 102 to 666 s each on 16 vCPUs (AMD EPYC, Intel Xeon).", "HSE06 single point, 4 runs (164 atoms): 408 to 1,128 s each on 16 vCPUs (AMD EPYC, Intel Xeon)."]}